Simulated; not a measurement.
{"formula": "RbSrCdCl5", "space_group": "C2/c", "property": "effective masses", "method": {"name": "r²SCAN+rVV10 without spin–orbit coupling or phonons, as the bare bands' conductivity masses, averaged over each edge's carriers at 300 K", "program": "The DFT code and BoltzTraP2 26.3.1", "known_error": "We have no test on bands as narrow as its holes', whose masses depend strongly on the functional, and whose real carriers often hop as small polarons, while in our tests the electrons' masses of 12 semiconductors were 8% off HSE06's."}, "notes": ["A carrier's mass is the harmonic mean over directions.", "The distance to the next band is the least at one k-point, among the states within 0.1 eV of the edge.", "A density-of-states mass gives the effective density of states at 300 K, and can lie under the conductivity mass where a band isn't parabolic.", "The remaining notes are on the crystal's structure and ground state.", "The gap of a halide in r²SCAN+rVV10 is typically 25 to 35% too narrow, by our tests."], "values": {"electron_mass_mₑ": 0.55, "electron_masses_by_direction_mₑ": {"along b": 0.52, "at 15° from [101]": 0.54, "at 9° from [10−1]": 0.6}, "electron_density_of_states_mass_mₑ": 0.54, "effective_density_of_conduction_states_at_300_K_per_cm3": 9.8e+18, "conduction_bottom_at": "Γ", "distance_to_the_next_conduction_band_eV": 0.88, "hole_mass_mₑ": 7.5, "hole_masses_by_direction_mₑ": {"at 8° from the normal to the ab plane": 4.0, "along b": 12, "at 8° from a": 15}, "hole_density_of_states_mass_mₑ": 6.0, "effective_density_of_valence_states_at_300_K_per_cm3": 3.6e+20, "valence_top_at": "Γ", "distance_to_the_next_valence_band_eV": 0.0}, "structure": {"cell": {"a": 9.07, "b": 12.563, "c": 9.943, "beta": 111.56}, "sites": [["Rb", "4e", 0, 0.3503, 0.25], ["Sr", "4a", 0, 0, 0], ["Cd", "4e", 0, 0.6808, 0.25], ["Cl", "4e", 0, 0.0982, 0.25], ["Cl", "8f", 0.1258, 0.2073, 0.6185], ["Cl", "8f", 0.1732, 0.4351, 0.9484]], "relaxed_in": "r²SCAN+rVV10", "starting_structure": "a calculated one from the Alexandria database"}, "ground_state": {"method": "r²SCAN+rVV10", "program": "dft", "energy_above_hull_meV_per_atom": 95, "magnetic_order": "none"}, "run_times": {"this_property": ["r²SCAN+rVV10 single point with band energies, 5 runs (16 atoms, 3×3×3 k-mesh): from 20 s (bands at 150 k-points) to 67 s (bands at 320 k-points) on 16 vCPUs, summing to 2.6 min.", "BoltzTraP2, band interpolation and Boltzmann transport (16 atoms, 11 bands, 353 irreducible k-points): 5 s on 4 vCPUs (AMD EPYC).", "Together these used 42 vCPU-minutes."]}}